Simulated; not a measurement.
{"formula": "MgSnF4", "space_group": "Cmc2_1", "property": "spin–orbit splittings at the band edges", "method": {"name": "r²SCAN with spin–orbit coupling", "program": "dft", "known_error": "In our tests on 11 semiconductors with no atom heavier than tellurium, r²SCAN's split-off energies were typically 5% under the measured ones (in Carrier and Wei, arXiv:cond-mat/0403409), while its gaps are usually too narrow, and its spin splittings have had only one test against measurement (Sakano et al., arXiv:1205.3005)."}, "notes": ["The bands, and so the gap, were made self-consistent with spin–orbit coupling, with no atom moved.", "Coordinates of k are in the reciprocal axes of the conventional cell.", "The remaining notes are on the crystal's structure and ground state.", "The gap of a halide in r²SCAN is typically 25 to 35% too narrow, by our tests."], "caution": "The crystal's structure or ground state is in some doubt; see the notes after the results.", "structure": {"cell": {"a": 4.115, "b": 14.284, "c": 5.696}, "sites": [["Mg", "4a", 0, 0.0886, 0], ["Sn", "4a", 0, 0.3443, 0.0614], ["F", "4a", 0, 0.0132, 0.2747], ["F", "4a", 0, 0.1759, 0.7204], ["F", "4a", 0, 0.2059, 0.1893], ["F", "4a", 0, 0.3949, 0.4348]], "relaxed_in": "r²SCAN", "starting_structure": "a calculated one from the Alexandria database"}, "values": {"r²SCAN_gap_without_the_coupling_eV": 4.9, "r²SCAN_gap_with_the_coupling_eV": 4.86, "valence_top_at": "near k = (0.42, 1, 0.38)", "conduction_bottom_at": "near k = (0.01, 1, 0.44)", "valence_spin_splitting_meV": 6, "conduction_spin_splitting_meV": 1}, "ground_state": {"method": "r²SCAN", "program": "dft", "energy_above_hull_meV_per_atom": 34, "magnetic_order": "none"}, "notes_on_the_results": {"notes": ["Without the coupling, neither edge is a threefold level that lies clear of the other bands, so no split-off energy is given.", "Spins at the valence edge: the band's two branches lie 6.3 meV apart. The edge is a valley away from the k-points at which time reversal makes them meet, so it has no linear coefficient.", "Spins at the conduction edge: the band's two branches lie 1.3 meV apart. The edge lies 0.070 Å⁻¹ from the zone-boundary point k = (0, 1, 0.5), where time reversal makes them meet, and 36 meV lower than the band there. That is more than the splitting, so the edge has been moved by something else, and no linear coefficient describes it.", "The remaining notes are on the crystal's structure and ground state.", "Another structure of this formula, one from Alexandria in space group P-1, lies 6 meV per atom below the crystal."]}, "run_times": {"this_property": ["r²SCAN+SOC single point with band energies (12 atoms, 48 k-points, with a search for the band edges over many further k-points): 20 s on 16 vCPUs (AMD EPYC)."]}}